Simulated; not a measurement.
{"formula": "Zn3InAlSe6", "space_group": "R3", "property": "Raman spectrum", "method": {"name": "harmonic modes at Γ, from force constants by displacements in r²SCAN+rVV10, and Born charges and Raman tensors by perturbation theory in r²SCAN, with Placzek's formula for a powder's areas at 532 nm and 300 K, off resonance", "program": "The DFT code, with our own scripts for the modes, their symmetries and their areas", "known_error": "In our tests on 40 insulators, half of 110 measured Raman lines were met within 1.4%, and nine in ten within 7%; the line of largest area was the one that is measured strongest in 8 of 10 crystals (whose spectra we took from memory), and no efficiency was set against a measured one."}, "notes": ["Strongest means of largest area. Widths aren't calculated, and a narrow line may stand taller.", "Only a few kinds of bond are examined in naming a mode's motion, so it may also stretch others.", "Stability away from Γ wasn't calculated.", "The remaining notes are on the crystal's structure and ground state.", "The gap in r²SCAN+rVV10 is typically 20 to 30% too narrow, by our tests."], "caution": "Some of these results are doubtful; see the notes after them.", "values": {"lines_allowed_by_symmetry": 20, "strongest_line_cm-1": 133, "strongest_line_percent_of_area": 40, "strongest_line_efficiency_1e-9_per_cm_per_sr": 1200, "total_efficiency_1e-9_per_cm_per_sr": 2900, "lines": [{"frequency_cm-1": 52, "symmetry": "E", "area_percent_of_strongest": 3, "kinetic_energy_and_motion": "Se 50%, Zn 24%, In 23%"}, {"frequency_cm-1": 68, "symmetry": "E", "area_percent_of_strongest": 14, "kinetic_energy_and_motion": "Se 49%, Zn 46%"}, {"frequency_cm-1": 68, "symmetry": "A", "area_percent_of_strongest": 15, "kinetic_energy_and_motion": "Se 46%, In 37%, Zn 15%"}, {"frequency_cm-1": 84, "symmetry": "A", "area_percent_of_strongest": 5, "kinetic_energy_and_motion": "Se 67%, Zn 25%"}, {"frequency_cm-1": 91, "symmetry": "E", "area_percent_of_strongest": 3, "kinetic_energy_and_motion": "Zn 65%, Se 32%"}, {"frequency_cm-1": 109, "symmetry": "E", "area_percent_of_strongest": 21, "kinetic_energy_and_motion": "Se 66%, In 18%"}, {"frequency_cm-1": 133, "symmetry": "A", "area_percent_of_strongest": 100, "kinetic_energy_and_motion": "Se 79%, Zn 20%"}, {"frequency_cm-1": 156, "symmetry": "A", "area_percent_of_strongest": 10, "kinetic_energy_and_motion": "Zn 75%, Se 16%; stretches Zn–Se"}, {"frequency_cm-1": 171, "symmetry": "E", "area_percent_of_strongest": 4, "kinetic_energy_and_motion": "Se 82%, Zn 16%; stretches Zn–Se"}, {"frequency_cm-1": 177, "symmetry": "A", "area_percent_of_strongest": 27, "kinetic_energy_and_motion": "Zn 51%, Se 47%; stretches Zn–Se"}, {"frequency_cm-1": 184, "symmetry": "E", "area_percent_of_strongest": 6, "kinetic_energy_and_motion": "Se 68%, Zn 30%; stretches Zn–Se"}, {"frequency_cm-1": 195, "symmetry": "E", "area_percent_of_strongest": 4, "kinetic_energy_and_motion": "Se 62%, Zn 37%; stretches Zn–Se"}, {"frequency_cm-1": 196, "symmetry": "A", "area_percent_of_strongest": 2, "kinetic_energy_and_motion": "Se 79%"}, {"frequency_cm-1": 202, "symmetry": "A", "area_percent_of_strongest": 7, "kinetic_energy_and_motion": "Se 94%"}, {"frequency_cm-1": 216, "symmetry": "E", "area_percent_of_strongest": 5, "kinetic_energy_and_motion": "Se 65%, In 34%"}, {"frequency_cm-1": 218, "symmetry": "A", "area_percent_of_strongest": 3, "kinetic_energy_and_motion": "Se 69%, In 28%"}, {"frequency_cm-1": 239, "symmetry": "A", "area_percent_of_strongest": 12, "kinetic_energy_and_motion": "Zn 68%, Se 31%; stretches Zn–Se"}, {"frequency_cm-1": 243, "symmetry": "E", "area_percent_of_strongest": 4, "kinetic_energy_and_motion": "Se 50%, Zn 50%; stretches Zn–Se"}, {"frequency_cm-1": 326, "symmetry": "A", "area_percent_of_strongest": "<1", "kinetic_energy_and_motion": "Al 84%; stretches Al–Se"}, {"frequency_cm-1": 363, "symmetry": "E", "area_percent_of_strongest": 2, "kinetic_energy_and_motion": "Al 83%, Se 17%; stretches Al–Se"}], "optical_modes_by_where_symmetry_allows_them": {"Raman and infrared": "10A + 10E"}, "mean_electronic_permittivity": 6.25}, "structure": {"cell": {"a": 6.89, "c": 19.522}, "sites": [["Zn", "9b", 0.0061, 0.3109, 0], ["In", "3a", 0, 0, 0.5004], ["Al", "3a", 0, 0, 0.1647], ["Se", "3a", 0, 0, 0.2904], ["Se", "3a", 0, 0, 0.6331], ["Se", "3a", 0, 0, 0.9451], ["Se", "9b", 0.0075, 0.3601, 0.4586]], "relaxed_in": "r²SCAN+rVV10", "starting_structure": "a calculated one, made by putting other elements into a structure from the Materials Project or the Crystallography Open Database and relaxing it with the learned potential PET-OMat"}, "ground_state": {"method": "r²SCAN+rVV10", "program": "dft", "energy_above_hull_meV_per_atom": 20, "magnetic_order": "none"}, "notes_on_the_results": {"notes": ["In the vibration at 133 cm⁻¹, with the largest move of an atom taken as 0.1 Å, the first-order changes of length include +0.01 to +0.06 Å for Zn–Se (2.38 to 2.51 Å long, and changing most at 2.51), +0.01 to +0.03 Å for Al–Se (2.39 to 2.45 Å long, and changing most at 2.39) and 0.00 to +0.05 Å for In–Se (2.59 Å long).", "For the three strongest lines, the sites with at least 15% of the kinetic energy are: Se4 (63%) and Zn (20%) in the A line at 133 cm⁻¹; Zn (51%) and Se1 (28%) in the A line at 177 cm⁻¹; Se4 (62%) and In (18%) in the E line at 109 cm⁻¹. An element's sites are numbered in the structure's order.", "With a least direct gap of only 1.85 eV in r²SCAN+rVV10, the Raman strengths are rough, and in our test a gap of 1.2 eV gave ZnO the wrong strongest line. They grow fast as a gap narrows, so any error in the gap shows in them, and a laser of 2.33 eV that is near the real gap, or above it, gives other strengths, by resonance.", "Polar modes are given at their transverse frequencies, with only the Raman area that is scattered within about 15 cm⁻¹ of those. Their longitudinal and oblique waves scatter at other frequencies, up to 377 cm⁻¹, and are left out of the lines, the total and the shares."]}, "run_times": {"this_property": ["r²SCAN+rVV10 finite-difference Γ-point phonons with their ground state (11 atoms, 4×4×4 k-mesh): 7.0 min on 16 vCPUs (Intel Xeon).", "r²SCAN DFPT permittivity and Born charges with their ground state (11 atoms, 4×4×4 k-mesh, 6×6×6 k-mesh for the density and further k-points of its own for the field's response): 3.4 min on 4 vCPUs (Intel Xeon 6975P-C).", "r²SCAN DFPT Raman tensors and χ⁽²⁾ with their ground state (11 atoms, 4×4×4 k-mesh, 7×7×7 k-mesh for the density and further k-points of its own for the field's response): 5.8 min on 16 vCPUs (AMD EPYC).", "Together these used 3.6 vCPU-hours."]}}